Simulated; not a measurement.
{"formula": "Ti4AuC2S", "space_group": "P-6m2", "property": "a calculation that gave no result", "of": {"calculation": "magnetocrystalline anisotropy", "settings": {"functional": "r2SCAN", "self-consistent": false}}, "method": {"name": "magnetocrystalline anisotropy, for the crystal as relaxed in r²SCAN", "program": "dft"}, "caution": "The crystal's structure or ground state is in some doubt; see the notes after the results.", "structure": {"cell": {"a": 3.136, "c": 12.384}, "sites": [["Ti", "2g", 0, 0, 0.3626], ["Ti", "2h", "1/3", "2/3", 0.1787], ["Au", "1a", 0, 0, 0], ["C", "2i", "2/3", "1/3", 0.2687], ["S", "1d", "1/3", "2/3", 0.5]], "relaxed_in": "r²SCAN", "starting_structure": "a calculated one from the Open Quantum Materials Database"}, "ground_state": {"method": "r²SCAN", "program": "dft", "energy_above_hull_meV_per_atom": 24, "magnetic_order": "ferromagnetic", "kind_of_order_is_decided_in_this_method": false}, "notes_on_the_results": {"notes": ["The anisotropy is not settled, since the spins' response to spin–orbit coupling could not be solved.", "The remaining notes are on the crystal's structure and ground state.", "The magnetic order is undecided, since the lowest states are too close to rank with confidence. DFT often gives a metal weak moments that the real one lacks, so this one's may not be real."]}, "run_times": {"this_calculation": ["r²SCAN single point with force-theorem magnetic anisotropy, stopped by an error (8 atoms, 432 k-points, spin-polarised): 22 s on 16 vCPUs (AMD EPYC)."]}}